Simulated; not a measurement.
{"formula": "Sc3WC3", "space_group": "Cmcm", "property": "electric field gradients and quadrupole couplings", "method": {"name": "r²SCAN", "program": "dft", "known_error": "In our tests on 74 crystals, 83 quadrupole couplings of various elements lay typically 10% from the measured ones, and within 25% four times in five, though small ones can be far off."}, "notes": ["The gradients are for atoms at rest. Vzz is the tensor's principal value of largest size. A coupling is the size of eQVzz/h, for the isotope's tabulated quadrupole moment Q (Stone, IAEA, INDC(NDS)-0833, 2021). A site's number counts its element's sites in the structure's order.", "Spin–orbit coupling is left out, which can move the gradients at and beside W. In our tests it moved some heavy elements' by next to nothing, and Bi's in Bi₂Se₃ by over half.", "We haven't compared a gradient at W with measurement, so the known error doesn't cover it."], "caution": "Some of these results are doubtful; see the notes after them.", "structure": {"cell": {"a": 8.589, "b": 9.673, "c": 4.752}, "sites": [["Sc", "4c", 0, 0.1114, 0.25], ["Sc", "8g", 0.229, 0.3817, 0.25], ["W", "4c", 0, 0.6767, 0.25], ["C", "4c", 0, 0.8751, 0.25], ["C", "8g", 0.2229, 0.6202, 0.25]], "relaxed_in": "r²SCAN", "starting_structure": "a calculated one from the Alexandria database"}, "values": {"sites": {"Sc1": {"Vzz_1e21_V_per_m2": 1.81, "asymmetry": 0.82, "Vzz_axis": "along b (towards a neighbouring C)", "isotope": "45Sc", "quadrupole_coupling_size_MHz": 9.65, "highest_NQR_line_MHz": 1.92}, "Sc2": {"Vzz_1e21_V_per_m2": 2.32, "asymmetry": 0.56, "Vzz_axis": "along a (towards a neighbouring C)", "isotope": "45Sc", "quadrupole_coupling_size_MHz": 12.4, "highest_NQR_line_MHz": 2.56}, "W": {"Vzz_1e21_V_per_m2": -67.2, "asymmetry": 0.74}, "C1": {"Vzz_1e21_V_per_m2": 2.24, "asymmetry": 0.92}, "C2": {"Vzz_1e21_V_per_m2": -1.98, "asymmetry": 0.12}}}, "ground_state": {"method": "r²SCAN", "program": "dft", "energy_above_hull_meV_per_atom": 52, "magnetic_order": "none"}, "notes_on_the_results": {"notes": ["At W, C1 and C2, a coarser mesh of k-points may change the gradient by up to a quarter, or by 0.04 × 10²¹ V/m² where it is small.", "Where the asymmetry is near 1, Vzz's sign and axis say little."]}, "run_times": {"this_property": ["r²SCAN single point with electric field gradients, 2 runs (14 atoms): 10 s (432 k-points) and 13 s (1,000 k-points) on 16 vCPUs (AMD EPYC)."]}}